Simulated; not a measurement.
{"formula": "Cs3Sn4Cl12", "space_group": "Im-3m", "property": "relaxed structure and formation energy", "method": {"name": "r²SCAN+rVV10", "program": "dft"}, "notes": ["A learned potential took the relaxation's first steps, and DFT finished it. No distortion of lower symmetry was looked for, except any that an order of spins or orbitals brings, so the crystal may be unstable against one.", "The values with spin–orbit coupling rest on a further run, with no atom moved. All the others leave it out.", "The hull is built from a list of measured and predicted phases of these elements, in the same method. Most of those were relaxed by a learned potential and then loosely by DFT, which in a few left the potential's cell as it was.", "The states at the Fermi level are averaged over about 0.1 eV.", "The formation energy is relative to bcc Cs, grey Sn and Cl₂ molecules.", "Our list of phases has no other structure of this formula, so none was compared."], "caution": "Some of these results are doubtful; see the notes after them.", "values": {"formation_energy_eV_per_atom": -1.587, "energy_above_hull_meV_per_atom": 62, "cohesive_energy_eV_per_atom": 3.27, "band_gap_eV": 0.0, "states_at_fermi_level_per_eV_per_atom": 0.12, "unenhanced_sommerfeld_coefficient_mJ_per_K2_per_mol_of_atoms": 0.29, "density_g_per_cm3": 3.38, "volume_Å3_per_atom": 33.59, "magnetic_order": "none", "formation_energy_with_spin_orbit_eV_per_atom": -1.581, "band_gap_with_spin_orbit_eV": 0.0, "states_at_fermi_level_with_spin_orbit_per_eV_per_atom": 0.12, "dimensions_of_bonding": 3, "is_polar": false, "nearest_neighbours_Å": {"Sn–Cl": 2.71, "Cs–Cl": 3.75}, "neighbours": {"Cs": "12 Cl (4 at 3.75 and 8 at 3.84 Å) [CsCl₁₂ cuboctahedron]", "Sn": "6 Cl at 2.71 Å [SnCl₆ octahedron]", "Cl": "2 Sn at 2.71 Å (176° apart) and 3 Cs (1 at 3.75 and 2 at 3.84 Å)"}, "lowest_mixture_of_other_formulas": [{"formula": "CsSn2Cl5", "space_group": "I4/mcm", "share_of_atoms": 0.632, "formation_energy_eV_per_atom": -1.546, "structure_is_from": "the Materials Project"}, {"formula": "Cs2SnCl6", "space_group": "Fm-3m", "share_of_atoms": 0.237, "formation_energy_eV_per_atom": -1.883, "structure_is_from": "the Materials Project"}, {"formula": "CsSnCl3", "space_group": "P2_1/c", "share_of_atoms": 0.132, "formation_energy_eV_per_atom": -1.724, "structure_is_from": "the Materials Project"}], "energy_above_that_mixture_meV_per_atom": 62}, "structure": {"cell": {"a": 10.848}, "sites": [["Cs", "6b", 0, 0.5, 0.5], ["Sn", "8c", 0.25, 0.25, 0.25], ["Cl", "24h", 0, 0.2558, 0.2558]], "relaxed_in": "r²SCAN+rVV10", "before_relaxation": {"source": "a calculated one from the Alexandria database", "space_group": "Im-3m", "cell": {"a": 11.044}, "sites": [["Cs", "6b", 0, 0.5, 0.5], ["Sn", "8c", 0.25, 0.25, 0.25], ["Cl", "24h", 0, 0.2557, 0.2557]]}}, "notes_on_the_results": {"notes": ["Through its 6 Cl, Sn shares corners with 6 Sn (Sn–Cl–Sn 176°). That count leaves out Cs.", "The relaxed crystal is itself among the listed phases, one from Alexandria.", "No moments survive from a start with parallel spins.", "In our runs, under 1% of the halogen-rich crystals that began from a measured structure were metals without moments. So the real crystal may distort, split its valences or take moments, and have a gap, though HSE06 seldom opened one in such a metal's own structure."], "on_the_method": {"known_error": "On compounds with a large volume per atom in our tests, it missed measured formation enthalpies by 0.06 eV per atom and volumes by 1.7% on average. Its competing phases and elements may have used any of our builds. Put on one zero, their energies agreed within 0.13 meV per atom in nine of ten, but about one magnetic run in fifty ended in another state."}}, "run_times": {"relaxation_and_ground_state": ["The learned potential PET-MAD, first guess at the structure, which DFT may not use (19 atoms): 13 s on 4 vCPUs (Intel Xeon).", "r²SCAN+rVV10 single point, 2 runs (19 atoms): 17 s (4×4×4 k-mesh, light settings) and 20 s (3×3×3 k-mesh, spin-polarised) on 4 vCPUs (Intel Xeon).", "r²SCAN+rVV10 single point, 2 runs (19 atoms): 4 s (6×6×6 k-mesh) and 8 s (4×4×4 k-mesh, spin-polarised, light settings) on 16 vCPUs.", "r²SCAN+rVV10 relaxation (19 atoms, 4×4×4 k-mesh, 4 steps): 9 s on 16 vCPUs (Intel Xeon).", "r²SCAN+rVV10 single point with band energies (19 atoms, 5×5×5 k-mesh, bands at 32 k-points): 9 s on 16 vCPUs (AMD EPYC).", "r²SCAN+rVV10 single point with density of states (19 atoms, 3×3×3 k-mesh, 6×6×6 k-mesh for the density of states): 11 s on 16 vCPUs (Intel Xeon).", "r²SCAN+rVV10+SOC single point with density of states (19 atoms, 3×3×3 k-mesh, 6×6×6 k-mesh for the density of states): 11 s on 16 vCPUs (AMD EPYC).", "Together these used 17 vCPU-minutes."]}}